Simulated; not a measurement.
{"formula": "ScMn2Ge2", "space_group": "I4/mmm", "property": "plasma frequency and Fermi velocity", "method": {"name": "r²SCAN", "program": "The DFT code and BoltzTraP2 26.3.1", "known_error": "In our tests on 28 metals, its plasma frequencies missed the measured ones by 13% in the median and were mostly too high, most of all in the magnets Fe and FeSn, at 1.7 and 2.6 times the measured."}, "notes": ["BoltzTraP2 interpolated the bands from 1006 irreducible k-points. The sums over the Fermi surface are at 300 K, without spin–orbit coupling, averaged over magnetic domains. The plasma frequency is Drude's, unscreened. All electrons are taken to have one mean free path λ, which isn't calculated. Correlations that make electrons heavier are left out.", "These are the figures of the magnetic order that is given, and can change much with that order.", "The remaining notes are on the crystal's structure and ground state.", "r²SCAN can give a metal moments that are too large, or that the real one lacks, and can choose the wrong order.", "r²SCAN's large moments on Mn made several metals' volumes over 5% too large in our tests."], "caution": "The crystal's structure or ground state is in some doubt; see the notes after the results.", "structure": {"cell": {"a": 3.897, "c": 10.931}, "sites": [["Sc", "2a", 0, 0, 0], ["Mn", "4d", 0, 0.5, 0.25], ["Ge", "4e", 0, 0, 0.3897]], "relaxed_in": "r²SCAN", "starting_structure": "a calculated one from the Alexandria database"}, "values": {"plasma_frequency_eV": 2.41, "rms_fermi_velocity_1e5_m_per_s": 2.32, "resistivity_times_mean_free_path_1e-16_ohm_m2": 21.3, "lowest_plasma_frequency_eV": 2.06, "highest_plasma_frequency_eV": 2.57, "resistivity_times_mean_free_path_along_best_axis_1e-16_ohm_m2": 19.3, "resistivity_times_mean_free_path_along_worst_axis_1e-16_ohm_m2": 26.8}, "ground_state": {"method": "r²SCAN", "program": "dft", "energy_above_hull_meV_per_atom": 40, "magnetic_order": "antiferromagnetic"}, "notes_on_the_results": {"notes": ["The plasma frequency is 2.57 eV in the ab plane and 2.06 along c, with a root mean square of 2.41. On their own k-mesh, these sums have 0.69 states per eV and atom at the Fermi level.", "The resistivity times λ is 19.3 × 10⁻¹⁶ Ω m² in the ab plane and 26.8 along c, with a harmonic mean of 21.3.", "The remaining notes are on the crystal's structure and ground state.", "In its magnetic order, a distortion strains the crystal by up to 0.9% and shifts atoms by up to 0.03 Å, which is averaged out in the structure that is given."]}, "run_times": {"this_property": ["r²SCAN single point with band energies, 6 runs (10 atoms, 600 k-points, spin-polarised): from 20 s (bands at 134 k-points) to 39 s (bands at 320 k-points) on 16 vCPUs (AMD EPYC), summing to 3.3 min.", "BoltzTraP2, band interpolation and Boltzmann transport, 3 runs (10 atoms, 12 bands): from 5 s (134 irreducible k-points) to 10 s (1,006 irreducible k-points) on 4 vCPUs (AMD EPYC), summing to 21 s.", "Together these used 54 vCPU-minutes."]}}